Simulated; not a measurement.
{"formula": "GeH3Cl", "space_group": "Cmc2_1", "property": "effective masses", "method": {"name": "r²SCAN+rVV10 without spin–orbit coupling or phonons, as the bare bands' conductivity masses, averaged over each edge's carriers at 300 K", "program": "The DFT code and BoltzTraP2 26.3.1", "known_error": "We have no test on crystals of molecules, whose masses depend strongly on the functional, and whose real carriers often hop as small polarons."}, "notes": ["A carrier's mass is the harmonic mean over directions.", "The distance to the next band is the least at one k-point, among the states within 0.1 eV of the edge.", "Coordinates of k are in the reciprocal axes of the conventional cell.", "The remaining notes are on the crystal's structure and ground state.", "In a crystal of molecules, the gap in r²SCAN+rVV10 was typically 35 to 45% narrower than by G₀W₀ in our tests."], "structure": {"cell": {"a": 6.935, "b": 5.477, "c": 8.215}, "sites": [["Ge", "4a", 0, 0.0574, 0], ["H", "4a", 0, 0.1857, 0.4123], ["H", "8b", 0.1834, 0.1149, 0.0923], ["Cl", "4a", 0, 0.3284, 0.8001]], "relaxed_in": "r²SCAN+rVV10", "starting_structure": "a calculated one from the Materials Project"}, "values": {"electron_mass_mₑ": 0.57, "electron_masses_by_direction_mₑ": {"along c": 0.54, "along b": 0.56, "along a": 0.62}, "electron_density_of_states_mass_mₑ": 0.89, "effective_density_of_conduction_states_at_300_K_per_cm3": 2.1e+19, "conduction_bottom_at": "near k = (0, 0.39, 0)", "distance_to_the_next_conduction_band_eV": 1.36, "hole_mass_mₑ": 1.5, "hole_masses_by_direction_mₑ": {"along c": 0.88, "along a": 1.2, "along b": 13}, "hole_density_of_states_mass_mₑ": 2.4, "effective_density_of_valence_states_at_300_K_per_cm3": 9.4e+19, "valence_top_at": "zone-boundary point k = (1, 0, 0)", "distance_to_the_next_valence_band_eV": 0.16}, "ground_state": {"method": "r²SCAN+rVV10", "program": "dft", "energy_above_hull_meV_per_atom": 46, "magnetic_order": "none"}, "run_times": {"this_property": ["r²SCAN+rVV10 single point with band energies, 2 runs (10 atoms, 75 k-points): 6 s (bands at 1 k-point) and 12 s (bands at 80 k-points) on 4 vCPUs (AMD EPYC).", "r²SCAN+rVV10 single point with band energies, 4 runs (10 atoms, 75 k-points): from 7 s to 9 s (both of those: bands at 320 k-points) on 16 vCPUs (AMD EPYC), summing to 33 s.", "BoltzTraP2, band interpolation and Boltzmann transport (10 atoms, 4 bands, 579 irreducible k-points): 6 s on 4 vCPUs (AMD EPYC).", "Together these used 10 vCPU-minutes."]}}